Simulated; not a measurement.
{"formula": "C16H10ClN3O2Zn", "space_group": "P2_1/m", "property": "band gap under pressure", "method": {"name": "r²SCAN+rVV10, from cells of slightly less and more volume with the shape and atoms relaxed, at 0 K", "program": "dft", "known_error": "In our tests of r²SCAN on nine mostly stiff crystals without moments, the gap's dE/d ln V was on average 1.0 eV from the measured one and its dE/dP 7 meV per GPa, though a soft crystal's error per GPa can be many times that."}, "notes": ["Its molecules, chains or layers are only weakly bound to one another, so the modulus, and any slope per GPa, is rough.", "The remaining notes are on the crystal's structure and ground state.", "The gap in r²SCAN+rVV10 is typically 20 to 30% too narrow, by our tests."], "values": {"gap_slope_with_pressure_meV_per_GPa": -108, "gap_slope_with_log_volume_eV": 2.01, "least_direct_gap_slope_with_log_volume_eV": 1.7, "hydrostatic_bulk_modulus_GPa": 18.6}, "structure": {"cell": {"a": 6.27, "b": 13.008, "c": 8.235, "beta": 102.86}, "sites": [["Zn", "2e", 0.2099, 0.25, 0.2537], ["C", "2e", 0.4534, 0.25, 0.0459], ["C", "2e", 0.6283, 0.25, 0.9487], ["C", "4f", 0.0173, 0.567, 0.2294], ["C", "4f", 0.1099, 0.029, 0.2172], ["C", "4f", 0.1167, 0.6612, 0.1786], ["C", "4f", 0.1491, 0.6106, 0.6701], ["C", "4f", 0.1708, 0.0717, 0.7062], ["C", "4f", 0.2535, 0.5183, 0.6557], ["C", "4f", 0.2865, 0.6579, 0.0939], ["O", "4f", 0.384, 0.1657, 0.0888], ["N", "2e", 0.9656, 0.25, 0.7812], ["N", "4f", 0.029, 0.1167, 0.2655], ["H", "4f", 0.2118, 0.6806, 0.6279], ["H", "4f", 0.2469, 0.1451, 0.6937], ["H", "4f", 0.2543, 0.0383, 0.1678], ["H", "4f", 0.3513, 0.5865, 0.0576], ["H", "4f", 0.398, 0.5186, 0.6041], ["Cl", "2e", 0.4614, 0.25, 0.4959]], "relaxed_in": "r²SCAN+rVV10", "starting_structure": "a measured one from the Crystallography Open Database"}, "ground_state": {"method": "r²SCAN+rVV10", "program": "dft", "energy_above_hull_meV_per_atom": 216, "band_gap_eV": 2.69, "magnetic_order": "none"}, "notes_on_the_results": {"notes": ["With 2% less and more volume (steps of 0.02 in ln V), and the shape and atoms relaxed, the pressure changes by +0.41 and −0.34 GPa, which is a bulk modulus of 18.6 GPa. Each 1% of volume changes a by 0.39%, b by 0.04% and c by 0.48%, and the angles too.", "The r²SCAN+rVV10 gap changes by −41 meV when squeezed and by +39 meV when stretched, so dE/d ln V is 2.01 eV and dE/dP is −107.7 meV per GPa.", "The least direct gap changes by −35 meV when squeezed and by +33 meV when stretched, so its dE/d ln V is 1.70 eV and its dE/dP is −91.1 meV per GPa.", "The remaining notes are on the crystal's structure and ground state.", "Its volume ends 5% smaller than in the measured structure from which it began. The calculation leaves out thermal and zero-point expansion."]}, "run_times": {"this_property": ["r²SCAN+rVV10 relaxation in a fixed cell, 9 runs (66 atoms, 60 k-points): from 22 s (1 step) to 2.8 min (9 steps) on 16 vCPUs, summing to 9.7 min.", "r²SCAN+rVV10 single point with band energies, 3 runs (66 atoms, 20 k-points, bands at 31 k-points): 15 to 19 s each on 16 vCPUs (AMD EPYC), summing to 50 s.", "Together these used 2.8 vCPU-hours."]}}